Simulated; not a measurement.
{"formula": "Co3Cr3Te2O16", "space_group": "Cm", "property": "orbital make-up of the electronic states", "method": {"name": "r²SCAN+U (U = 2.3 eV on Co and 1 eV on Cr), with Löwdin's projections of the states", "program": "our DFT code", "known_error": "In our tests on eleven compounds of Cr to Ni, VASP's U, which acts on other orbitals than our DFT code's, gave the d states 1 to 9 points more of the valence edge, in one made the lowest empty state another band's, and moved the d states' centre up by up to 0.4 eV and the anion's p down by up to 0.6 in the five where those were compared, while another choice of orbitals often changes a share by 10 to 60% of itself."}, "notes": ["Our DFT code projects the states on free atoms' orbitals, made orthogonal by Löwdin's method, and our own script averages over energy, so counts and shares are approximate.", "A shell's centre is the mean energy of the middle 80% of its filled states, over all its element's atoms, and its marks are the means around their 10% and 90% points. Its count includes its share of the bonds, so a formally empty shell has one too.", "What a shell has below the lowest energy that is counted, as in the 2s bands of N, O and F, is left out, so its count can be short.", "Energies are from the valence-band top, and states are counted down to −12 eV, or −17 for Te 5s. A shell may have gaps between its marks, so its centre is a mean and needn't be a level. Weight in a distant band can pull a mark far out, and the centre too.", "The U lowers the filled states of the shell that it acts on and raises the empty ones, so these figures depend on its size.", "The shares of the highest filled and the lowest empty state are means over any states that are degenerate with them. Those within 0.3 eV can differ, since a flatter band nearby can outweigh that state.", "The rest of the states lies in shells that aren't named, such as most elements' outer s, or in no orbital, as between the atoms. Most metals' empty p shells aren't projected on, so their neighbours' counts and shares take in part of that weight.", "These states are calculated without spin–orbit coupling, which would split Te 5p.", "The remaining notes are on the crystal's structure and ground state.", "r²SCAN+U can choose the wrong magnetic order, or give one to a crystal that really has none."], "caution": "The crystal's structure or ground state is in some doubt; see the notes after the results.", "structure": {"cell": {"a": 9.903, "b": 5.76, "c": 9.03, "beta": 91.71}, "sites": [["Co", "2a", 0, 0, 0], ["Co", "4b", 0.0846, 0.2559, 0.4998], ["Cr", "2a", 0.3402, 0, 0.4863], ["Cr", "4b", 0.2555, 0.2564, 0.9922], ["Te", "2a", 0.5097, 0, 0.2203], ["Te", "2a", 0.8424, 0, 0.7173], ["O", "2a", 0.0078, 0, 0.6137], ["O", "2a", 0.1687, 0, 0.9105], ["O", "2a", 0.1693, 0, 0.4108], ["O", "2a", 0.343, 0, 0.1119], ["O", "2a", 0.5021, 0, 0.5997], ["O", "2a", 0.6528, 0, 0.3767], ["O", "2a", 0.6908, 0, 0.8592], ["O", "2a", 0.8383, 0, 0.1021], ["O", "4b", 0.0894, 0.2511, 0.1151], ["O", "4b", 0.2574, 0.2509, 0.6119], ["O", "4b", 0.4155, 0.2813, 0.8698], ["O", "4b", 0.4312, 0.2213, 0.3658]], "relaxed_in": "r²SCAN+U (U = 2.3 eV on Co and 1 eV on Cr)", "starting_structure": "a calculated one from the Materials Project"}, "values": {"filled_shells": {"Co 3d": {"electrons_per_atom": 7.1, "centre_eV": -2.79, "lower_mark_eV": -5.5, "upper_mark_eV": -1.1}, "Cr 3d": {"electrons_per_atom": 4.0, "centre_eV": -2.86, "lower_mark_eV": -6.0, "upper_mark_eV": -0.4}, "Te 5s": {"electrons_per_atom": 0.8, "centre_eV": -10.58, "lower_mark_eV": -10.9, "upper_mark_eV": -6.4}, "Te 5p": {"electrons_per_atom": 1.3, "centre_eV": -6.57, "lower_mark_eV": -7.3, "upper_mark_eV": -3.5}, "O 2p": {"electrons_per_atom": 4.9, "centre_eV": -3.71, "lower_mark_eV": -6.6, "upper_mark_eV": -1.4}}, "shares_within_0.3_eV_of_the_valence_band_top_percent": {"Cr 3d": 56, "O 2p": 37, "Co 3d": 4, "the rest": 3}, "shares_within_0.3_eV_of_the_conduction_band_bottom_percent": {"Cr 3d": 46, "O 2p": 42, "Co 3d": 8, "the rest": 4}, "shares_of_the_highest_filled_state_percent": {"Cr 3d": 55, "O 2p": 40, "Co 3d": 1, "the rest": 3}, "shares_of_the_lowest_empty_state_percent": {"Cr 3d": 45, "O 2p": 40, "Co 3d": 10, "the rest": 5}, "other_spins_edge_below_the_valence_band_top_eV": 0.61, "other_spins_edge_above_the_conduction_band_bottom_eV": 1.36, "top_and_bottom_have_opposite_spins": false}, "ground_state": {"method": "r²SCAN+U", "program": "our DFT code", "energy_above_hull_meV_per_atom": 113, "magnetic_order": "ferromagnetic", "kind_of_order_is_decided_in_this_method": false}, "notes_on_the_results": {"notes": ["The remaining notes are on the crystal's structure and ground state.", "The magnetic order is undecided, since the lowest states are too close to rank with confidence.", "The electrons with a U may settle in several states, and this is the lowest that a search found in this cell.", "In our tests on oxides of tetravalent or pentavalent Cr, so narrow a gap in r²SCAN with a U was typically a quarter of HSE06's. So it may be several times too narrow, though the only one that we could set against measurement was too wide."]}, "run_times": {"this_property": ["Our DFT code, r²SCAN+U single point with density of states (24 atoms, 144 k-points, 726-point k-mesh for the density of states, spin-polarised): 7.5 min on 16 vCPUs (Intel Xeon)."]}}